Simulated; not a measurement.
{"formula": "BaMgAg2Zn", "space_group": "Imm2", "property": "plasma frequency and Fermi velocity", "method": {"name": "r²SCAN", "program": "The DFT code and BoltzTraP2 26.3.1", "known_error": "In our tests on 28 metals, its plasma frequencies missed the measured ones by 13% in the median and were mostly too high, most of all in the magnets Fe and FeSn, at 1.7 and 2.6 times the measured."}, "notes": ["BoltzTraP2 interpolated the bands from 674 irreducible k-points. The sums over the Fermi surface are at 300 K, without spin–orbit coupling. The plasma frequency is Drude's, unscreened. All electrons are taken to have one mean free path λ, which isn't calculated. Correlations that make electrons heavier are left out."], "values": {"plasma_frequency_eV": 4.66, "rms_fermi_velocity_1e5_m_per_s": 7.14, "resistivity_times_mean_free_path_1e-16_ohm_m2": 16.7, "lowest_plasma_frequency_eV": 4.42, "highest_plasma_frequency_eV": 4.81, "resistivity_times_mean_free_path_along_best_axis_1e-16_ohm_m2": 15.2, "resistivity_times_mean_free_path_along_worst_axis_1e-16_ohm_m2": 19.5}, "structure": {"cell": {"a": 4.373, "b": 4.523, "c": 12.462}, "sites": [["Ba", "2a", 0, 0, 0], ["Mg", "2b", 0, 0.5, 0.2515], ["Ag", "2a", 0, 0, 0.6088], ["Ag", "2b", 0, 0.5, 0.7563], ["Zn", "2a", 0, 0, 0.3848]], "relaxed_in": "r²SCAN", "starting_structure": "a calculated one from the Alexandria database"}, "ground_state": {"method": "r²SCAN", "program": "dft", "energy_above_hull_meV_per_atom": 67, "magnetic_order": "none"}, "notes_on_the_results": {"notes": ["The plasma frequency is 4.81 eV along b, 4.74 along a and 4.42 along c, with a root mean square of 4.66. On their own k-mesh, these sums have 0.40 states per eV and atom at the Fermi level.", "The resistivity times λ is 15.2 × 10⁻¹⁶ Ω m² along b, 16.1 along a and 19.5 along c, with a harmonic mean of 16.7."]}, "run_times": {"this_property": ["r²SCAN single point with band energies, 2 runs (5 atoms, 392 k-points): 18 s (bands at 110 k-points) and 36 s (bands at 278 k-points) on 4 vCPUs (AMD EPYC).", "r²SCAN single point with band energies, 3 runs (5 atoms, 392 k-points): from 14 s (bands at 674 k-points) to 16 s (bands at 320 k-points) on 16 vCPUs (AMD EPYC), summing to 45 s.", "BoltzTraP2, band interpolation and Boltzmann transport, 3 runs (5 atoms, 5 bands): from 9 s (110 irreducible k-points) to 11 s (674 irreducible k-points) on 4 vCPUs (AMD EPYC), summing to 31 s.", "Together these used 18 vCPU-minutes."]}}